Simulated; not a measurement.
{"property": "capture of carriers at a defect's level", "host": "wurtzite AlN", "formula": "AlN", "space_group": "P6_3mc", "defect": "B on a site of Al next to Hf on a site of Al", "symbol": "B_Al–Hf_Al", "level": "(+1/0)", "series": ["Capture at the levels of B_Al–Hf_Al in wurtzite AlN", "Capture at the (+1/0) level of B_Al in wurtzite AlN, alone and with a neighbouring defect", "Capture at the (+1/0) level of Hf_Al in wurtzite AlN, alone and with a neighbouring defect"], "method": "Every value is calculated by DFT, and not measured, in our plane-wave PAW DFT code. Each is under its method's name: the screened hybrid HSE06; DD-r²SCAN, which is r²SCAN with a share of 1/ε∞ = 0.236 of unscreened exact exchange; the middle-range hybrid HISS; or plain r²SCAN, whose gap is too narrow. The cell has 160 sites, on r²SCAN's lattice, with one mean-value k-point and smooth cutoffs centred on 480 eV (HSE06 and HISS) and 510 eV (DD-r²SCAN and r²SCAN). Each charge's start came from a search of many sites, shapes and spins in r²SCAN and HSE06, on an earlier build. HSE06 relaxed those starts. To find two states that a downhill path joins, one charge's structure is then given the other charge and relaxed. Each method relaxed both states at those spins, and followed each along the line through the minima, with closed shells kept unpolarised. Lower electronic states were searched for at both minima's structures, and not at the other points. The points take a looser SCF tolerance than the default, which moved a test's energy by under 0.2 meV. Where the carrier leaves its orbital on the defect, the difference of the two curves is extended as a straight line. Levels have Kumagai and Oba's correction (Phys. Rev. B 89, 195205), and count from that method's own band edges. The ions beyond the cell are added, as a second vibration that a point charge displaces, to the relaxation energies, Huang–Rhys factors, light, barriers and cross-sections. Cross-sections follow Alkauskas, Yan and Van de Walle (Phys. Rev. B 90, 075202), on each method's anharmonic curves. All take HSE06's electron–phonon coupling with the bands within 26 meV of the edge, uncorrected for the cell's charge, and a point charge's Sommerfeld factor at HSE06's harmonic mean mass. That analysis is by our own code. There is no spin–orbit coupling, dispersion term, vibrational entropy or narrowing of the gap by vibrations.", "lab_check": {"result": "This kind missed most of the marks that were set before it was compared with measurements. Only its levels passed. The figures are HSE06's, mostly for Si, Ge and GaN, and no gate oxide or silicon nitride was checked.", "levels": "Passed in HSE06 and DD-r²SCAN, and missed in the other two. 55 of 57 were found, and missed by 0.13 eV on average (10% of the gap), and by up to 0.67. DD-r²SCAN's missed by 0.13, HISS's by 0.18 and r²SCAN's by 0.28. Differences within a host missed by 0.14 eV, which is 90% of their mean size, though those over 0.2 eV had the right sign in 93% of pairs. The only three in oxides (Ga₂O₃ and ZnO) were all about 0.4 eV too shallow (34 to 71% of their depth). HSE06's gaps of GaN and AlN are 8% too narrow, and the other hybrids' 5 to 16% too wide. Oxides' gaps may be further off.", "relaxation_energies": "Missed. 20 were too large by 0.17 eV on average (53% of the measured mean), as an offset and not a factor, and the other hybrids' were larger still. In GaN about 0.07 eV of that comes from how the measured ones are defined. Changes within a host were good to 28%, and those over 0.1 eV had the right sign in 96% of pairs. Ten phonon energies were 37% too low, largely as they leave out the ions beyond the cell.", "light": "Missed. All 16 energies were too low, by 0.45 eV on average (17%; DD-r²SCAN's missed by 12% and HISS's by 11%) and by up to 1.3 in ZnO, though changes over 0.2 eV within a host all had the right sign. Ten widths in GaN were within 11% on average, but their order was unreliable.", "cross_sections": "Missed badly. 30 of 44 got a value. The 16 that release under three times their relaxation energy were off by a median factor of 10, and by up to 10⁵. The other 14 were off by a median factor of about 6,000, and by up to 10¹⁰ or more, nearly all too low, as were all 7 at attractive centres.", "barriers": "Missed. The cross-sections' own had a value for only 11, which missed by 0.02 eV on average, or as much as their size. Of the 16 classical barriers on the curves, 8 were under 0.1 eV, and the rest were 0.12 to 2.3 eV. So a high barrier or a small cross-section here doesn't show that the real capture is slow."}, "known_error": "A random sample, of 69 levels of 25 defects, was repeated in HSE06 in a cell about twice as large, at one k-point. In gaps over 2 eV the levels moved by 0.3% of the gap on average, the relaxation energies by 1.5% of their mean and the barriers by 5% of theirs. In narrower gaps those were 1.3%, 7% and 27%, the last mostly in a few cases. Cross-sections typically moved under twofold, but at worst by over 10⁵ (in Ge). By the later, fuller set of those repeats, about one in nine distances between the minima, and one in seven Huang–Rhys factors, moved by 10% or more. Searching 26 crossings in all coordinates changed their barriers by about 20% of their mean, and lowered 5 by over 0.1 eV. In a small cell, VASP's HSE06 repeated 172 sums of the two relaxation energies to 0.3% of their mean in the wider gaps, and to 0.5% in the narrower. In one more it ended in another electronic state, and was 55% higher. A barrier that rests on an extended curve is rough. Searching 61 defects again, with three times the random moves, found a lower state at 7 of their 183 stable charges (4%).", "definitions": "Q is the mass-weighted distance along the straight line from the higher charge's minimum (x = 0) to the lower's (x = 1). A charge's relaxation energy is its energy at the other's structure above its own minimum. Its phonon energy is from the cell's curvature along Q about that minimum, and its Huang–Rhys factor counts the phonons in its relaxation. A barrier on the curves is the least classical energy at which the two states meet, with the carrier at its band's edge. Tunnelling or a crossing off the line can make a real activation energy far lower, and a repulsive centre's field adds to it. Marcus's is (released − λ)²/4λ, for the mean relaxation energy λ, where the two are within twofold. A capture is inverted if it releases more than the final charge's relaxation energy. Light's energies are vertical ones, between the level and that band's edge. They're given where they lie in the gap and both charges keep the carrier on the defect, and don't show that it glows. A width is at half height, for a Gaussian. It takes one vibration along the line for all those in the cell, and so is narrower than they would give wherever soft and stiff ones both take part. A cross-section is for direct capture by many phonons alone, into one final structure, and is the coefficient over √(3kT/m), with the density-of-states mass. It leaves out capture through excited or hydrogen-like states, other vibrations, Auger capture and light, so a real one can be far larger. The carrier is taken to be in its band, though many oxides trap holes by themselves. A host's atom between the sites, with an empty site beside it, has sometimes just swung aside by about 1 Å, with its bonds whole. A small v is a vacancy.", "notes_with_values_in_HSE06_unless_they_name_another_method": ["Some of these results are doubtful; see the notes after them."], "band_gap_eV": {"HSE06": 5.59, "DD-r²SCAN": 6.65, "HISS": 6.62, "r²SCAN": 4.91}, "level_above_valence_band_eV": {"HSE06": 4.67, "DD-r²SCAN": 5.2, "HISS": 5.23, "r²SCAN": 4.09}, "distance_between_the_minima_u½Å": {"HSE06": 1.69, "DD-r²SCAN": 1.78, "HISS": 1.75, "r²SCAN": 1.75}, "longest_move_of_an_atom_Å": {"HSE06": 0.13, "DD-r²SCAN": 0.14, "HISS": 0.13, "r²SCAN": 0.14}, "part_of_each_relaxation_energy_from_ions_beyond_the_cell_eV": 0.2, "states": [{"charge": 1, "net_spin_μB": 0, "structure_in_HSE06": "One B lies on a 4-fold site of Al, with 4 N at 1.63 to 1.69 Å. One Hf lies on a 4-fold site of Al, with 5 N at 2.01 to 2.87 Å. Those two atoms are 3.12 Å apart.", "relaxation_energy_eV": {"HSE06": 0.9, "DD-r²SCAN": 0.96, "HISS": 0.95, "r²SCAN": 0.92}, "phonon_energy_meV": {"HSE06": 45, "DD-r²SCAN": 44, "HISS": 45, "r²SCAN": 44}, "Huang_Rhys_factor": {"HSE06": 17.0, "DD-r²SCAN": 19.0, "HISS": 18.0, "r²SCAN": 18.0}}, {"charge": 0, "net_spin_μB": 1, "structure_in_HSE06": "One B lies on a 4-fold site of Al, with 4 N at 1.57 to 1.71 Å. One Hf lies on a 4-fold site of Al, with 5 N at 2.07 to 2.82 Å. Those two atoms are 3.15 Å apart.", "relaxation_energy_eV": {"HSE06": 0.79, "DD-r²SCAN": 0.86, "HISS": 0.85, "r²SCAN": 0.8}, "phonon_energy_meV": {"HSE06": 44, "DD-r²SCAN": 45, "HISS": 45, "r²SCAN": 43}, "Huang_Rhys_factor": {"HSE06": 15.0, "DD-r²SCAN": 17.0, "HISS": 16.0, "r²SCAN": 16.0}}], "electron_capture": {"reaction": "B_Al–Hf_Al(+1) + e⁻ → B_Al–Hf_Al(0)", "centre": "attractive", "energy_released_eV": {"HSE06": 0.93, "DD-r²SCAN": 1.45, "HISS": 1.39, "r²SCAN": 0.81}, "barrier_on_the_curves_eV": {"HSE06": 0.01, "r²SCAN": 0.0}, "Marcus's_barrier_eV": {"HSE06": 0.0, "DD-r²SCAN": 0.08, "HISS": 0.07, "r²SCAN": 0.0}, "emitted_light_eV": {"HSE06": 0.13, "DD-r²SCAN": 0.59, "HISS": 0.54}, "absorbed_light_that_frees_the_carrier_eV": {"HSE06": 1.83, "DD-r²SCAN": 2.41, "HISS": 2.34, "r²SCAN": 1.73}, "direct_multiphonon_cross_section_at_300_K_cm²": {"HSE06": 1.4e-14, "DD-r²SCAN": 1.4e-15, "HISS": 2.1e-15, "r²SCAN": 1.8e-14}, "its_range_among_the_hybrids_in_decades": 1.0, "in_HSE06": {"coupling_eV_per_u½Å": 0.02, "coupling_taken_at": "B_Al–Hf_Al(0)", "Sommerfeld_factor_at_300_K": 11.0, "coefficient_at_300_K_cm³_per_s": 3.1e-07, "cross_section_cm²": {"150 K": 2.9e-14, "450 K": 9.5e-15}, "its_activation_energy_near_300_K_eV": -0.03}}, "hole_capture": {"reaction": "B_Al–Hf_Al(0) + h⁺ → B_Al–Hf_Al(+1)", "centre": "neutral", "energy_released_eV": {"HSE06": 4.67, "DD-r²SCAN": 5.2, "HISS": 5.23, "r²SCAN": 4.09}, "barrier_on_the_curves_eV": {"HSE06": "over 2.5", "DD-r²SCAN": "over 2.5", "HISS": "over 2.5", "r²SCAN": "over 2.5"}, "Marcus's_barrier_eV": {"HSE06": "over 2.5", "DD-r²SCAN": "over 2.5", "HISS": "over 2.5", "r²SCAN": "over 2.5"}, "emitted_light_eV": {"HSE06": 3.77, "DD-r²SCAN": 4.24, "HISS": 4.28, "r²SCAN": 3.18}, "its_width_at_0_K_eV": {"HSE06": 0.56, "DD-r²SCAN": 0.57, "HISS": 0.57, "r²SCAN": 0.56}, "absorbed_light_that_frees_the_carrier_eV": {"HSE06": 5.46, "DD-r²SCAN": 6.06, "HISS": 6.08, "r²SCAN": 4.9}, "doubts_on_the_cross_section": "In HSE06 the capture releases over three times its relaxation energy, where one vibration gives far too little, and other routes usually take over.", "direct_multiphonon_cross_section_at_300_K_cm²": {"HSE06": "under 1e-24", "DD-r²SCAN": "under 1e-24", "HISS": "under 1e-24", "r²SCAN": "under 1e-24"}, "in_HSE06": {"coupling_eV_per_u½Å": 0.022, "coupling_taken_at": "B_Al–Hf_Al(+1)", "Sommerfeld_factor_at_300_K": 1.0}}, "agreement_between_methods": {"the_level_lies": {"in the gap's upper half": "HSE06, DD-r²SCAN, HISS and r²SCAN"}, "the_lower_barrier_on_the_curves_is": {"the electron's": "HSE06, DD-r²SCAN, HISS and r²SCAN"}, "the_electron's_capture_is": {"inverted": "HSE06, DD-r²SCAN, HISS and r²SCAN"}, "the_hole's_capture_is": {"inverted": "HSE06, DD-r²SCAN, HISS and r²SCAN"}, "range_of_λ_among_the_hybrids_as_percent_of_its_mean": 8}, "atoms_in_HSE06": {"orbital_that_takes_the_carrier": "By Löwdin's projections at x = 0.5 and one k-point, which can make like atoms differ, it has 55% on Hf1 (mostly d), and 4% on the half of the atoms that is furthest from the defect.", "bonds_and_near_distances_that_change_most_Å_from_+1_to_0": ["N3–B1 1.676 → 1.573", "N7–Hf1 2.042 → 2.107", "N5–Hf1 2.010 → 2.066", "N8–Hf1 2.875 → 2.820", "Al2–N6 1.899 → 1.849", "N3–Hf1 2.052 → 2.095"], "columns": "atom | place at x = 0, in Å from the defect's middle | move to x = 1, in Å | moments at x = 0 and 1, in μB | Bader charges likewise", "nearest_atoms": ["B1 | 0.79 -1.35 0.06 | 0.01 -0.02 0.02 | 0.00 0.02 | 2.17 2.18", "Hf1 | -0.79 1.35 -0.06 | 0.05 0.03 -0.07 | 0.00 0.41 | 2.39 2.04", "N1 | 2.12 -2.12 -0.47 | 0.02 -0.04 0.01 | 0.00 0.00 | -2.39 -2.40", "N2 | 0.75 -1.30 1.72 | 0.00 -0.03 0.03 | 0.00 0.00 | -2.40 -2.40", "N3 | 0.86 0.22 -0.53 | 0.02 -0.12 0.05 | 0.00 0.06 | -2.19 -2.32", "N4 | -0.63 -2.08 -0.48 | -0.01 -0.03 0.01 | 0.00 0.00 | -2.38 -2.38", "N5 | -2.50 0.43 -0.60 | -0.01 -0.01 -0.03 | 0.00 0.02 | -2.26 -2.31", "N6 | -0.82 3.31 -0.60 | -0.05 0.08 0.03 | 0.00 0.04 | -2.28 -2.34", "N7 | -0.82 1.39 1.98 | 0.03 0.01 -0.01 | 0.00 0.01 | -2.28 -2.32", "N8 | -0.80 1.39 -2.94 | -0.04 -0.01 -0.02 | 0.00 0.03 | -2.47 -2.51", "Al1 | 0.79 0.42 -2.48 | -0.01 0.04 0.08 | 0.00 0.08 | 2.48 2.45", "Al2 | -2.40 4.14 0.04 | -0.03 0.02 0.02 | 0.00 0.01 | 2.48 2.48"]}, "curves_in_HSE06": {"columns": "x | Q in u½Å | the cell's energy in eV above its own minimum, of B_Al–Hf_Al(+1) | of B_Al–Hf_Al(0). Brackets mark a point that the curve leaves out, as one charge's electrons are changing their state there or before it, and a dash one that wasn't obtained.", "points": ["-1.99 | -3.37 | 2.596 | –", "-1.45 | -2.46 | 1.396 | –", "-0.94 | -1.60 | 0.596 | (1.842)", "-0.45 | -0.76 | 0.137 | 1.168", "0.00 | 0.00 | 0.000 | 0.594", "0.25 | 0.42 | 0.043 | 0.346", "0.50 | 0.85 | 0.173 | 0.159", "0.75 | 1.27 | 0.391 | 0.041", "1.00 | 1.69 | 0.700 | 0.000", "1.47 | 2.48 | 1.522 | 0.153", "1.92 | 3.24 | 2.631 | 0.614", "2.37 | 4.00 | 4.057 | 1.412", "2.83 | 4.78 | 5.864 | 2.612"]}, "host_crystal": {"primitive_cell_Å": ["3.1071 0.0000 0.0000", "-1.5536 2.6908 0.0000", "0.0000 0.0000 4.9789"], "supercell_matrix": [[-4, 0, 0], [1, -2, 2], [2, 5, 0]], "nearest_image_Å": 12.4, "means_over_directions_in_r²SCAN": {"optical_permittivity": 4.24, "static_permittivity": 8.23, "mean_longitudinal_optical_phonon_meV": 113}, "masses_of_one_band_and_valley_in_HSE06": {"electron": {"density_of_states": 0.3, "harmonic_mean": 0.3}, "hole": {"density_of_states": 1.6, "harmonic_mean": 0.64}}}, "notes_on_the_results": {"notes_with_values_in_HSE06_unless_they_name_another_method": ["This B_Al–Hf_Al(+1) lies 0.03 eV above the lowest that was found at that charge. The level between the two charges' lowest states is at 4.69 eV from the valence band's edge."]}, "run_times": ["HSE06 relaxation and search for lower electronic states in our DFT code, 3 runs (160 atoms): 16 to 22 s each on one H100.", "HSE06 in our DFT code: both charges' relaxations, the points of both curves, and the searches for lower electronic states (160 atoms): 157 s on one H100.", "HSE06 relaxation of the perfect supercell, and band edges in the primitive cell, in our DFT code (160 atoms): 16 s on one H200.", "HSE06 electron–phonon couplings with the band edges in our DFT code (160 atoms): 86 s on one H100.", "DD-r²SCAN in our DFT code: both charges' relaxations, the points of both curves, and the searches for lower electronic states (160 atoms): 159 s on one H100.", "DD-r²SCAN relaxation of the perfect supercell, and band edges in the primitive cell, in our DFT code (160 atoms): 17 s on one H200.", "HISS in our DFT code: both charges' relaxations, the points of both curves, and the searches for lower electronic states (160 atoms): 183 s on one H100.", "HISS relaxation of the perfect supercell, and band edges in the primitive cell, in our DFT code (160 atoms): 34 s on one H200.", "r²SCAN in our DFT code: both charges' relaxations, the points of both curves, and the searches for lower electronic states (160 atoms): 432 s on 32 vCPUs (Intel Xeon 6975P-C).", "r²SCAN relaxation of the perfect supercell, and band edges in the primitive cell, in our DFT code (160 atoms): 12 s on one H200."]}